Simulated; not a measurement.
{"formula": "Mg4Te3S", "space_group": "Pmn2_1", "property": "Seebeck coefficient against doping and temperature", "of": {"carriers": "holes"}, "method": {"name": "Boltzmann equation at a constant relaxation time, on HSE06's bands with spin–orbit coupling, as our own script fitted them to its levels and r²SCAN's", "program": "The DFT code and BoltzTraP2 26.3.1", "known_error": "In our only tests with gaps over 1 eV in r²SCAN, on three oxides and TiCoSb, whose gaps reach 2.2 eV, it fell short of all 14 measured coefficients, typically by a third. Our checks add no k-points between the lines that a note describes, so a value can occasionally be off by several times what they show, above all where many bands cross near an edge, as in a supercell."}, "notes": ["Each mass is that of one parabolic band with as many holes and the same conductivity or Seebeck coefficient.", "The values without an axis are for grains of all orientations side by side.", "While one sign of carrier conducts, the coefficient depends on how the relaxation time changes with energy, and not on its length. The second set of values has scattering in proportion to the density of states, which in doped crystals missed measurements by more, nearly always falling short, and sometimes had the wrong sign.", "The highest power factor is sought among the dopings of 10¹⁷ to 10²¹ per cm³ that give the coefficient the carriers' own sign, and leave the Fermi level within 0.5 eV of the gap.", "Doping only moves the Fermi level in the static crystal's bands, which is crude at 10²¹ per cm³. Phonon drag and polarons are left out, and whether the crystal can be so doped or so heated isn't calculated.", "The remaining notes are on the crystal's structure and ground state.", "The gap in r²SCAN+rVV10 is typically 20 to 30% too narrow, by our tests.", "With spin–orbit coupling a gap in r²SCAN+rVV10 is usually too narrow, so it needn't be nearer the real one than the gap without."], "caution": "The crystal's structure or ground state is in some doubt; see the notes after the results.", "structure": {"cell": {"a": 8.837, "b": 7.648, "c": 7.172}, "sites": [["Mg", "2a", 0, 0.1335, 0], ["Mg", "2a", 0, 0.8259, 0.4546], ["Mg", "4b", 0.2308, 0.6783, 0.0009], ["Te", "2a", 0, 0.1581, 0.6114], ["Te", "4b", 0.2481, 0.3301, 0.1127], ["S", "2a", 0, 0.8285, 0.1112]], "relaxed_in": "r²SCAN+rVV10", "starting_structure": "a calculated one from the Alexandria database"}, "values": {"net_doping_per_cm3": [1e+18, 1e+19, 1e+20, 1e+21], "seebeck_coefficient_microvolt_per_K": {"300 K": [578, 382, 204, 68], "600 K": [687, 489, 295, 121], "900 K": [735, 537, 340, 151]}, "seebeck_coefficient_with_scattering_by_density_of_states_microvolt_per_K": {"300 K": [480, 286, 123, 34], "600 K": [607, 410, 221, 73], "900 K": [671, 473, 278, 104]}, "seebeck_coefficient_by_axis_microvolt_per_K": {"a": {"300 K": [552, 356, 180, 55], "600 K": [665, 468, 275, 114], "900 K": [723, 525, 329, 148]}, "b": {"300 K": [615, 419, 233, 73], "600 K": [700, 502, 305, 116], "900 K": [736, 538, 340, 144]}, "c": {"300 K": [611, 415, 231, 80], "600 K": [709, 511, 315, 131], "900 K": [750, 552, 354, 161]}}, "conductivity_over_relaxation_time_1e18_per_ohm_m_s": {"300 K": [0.019, 0.18, 1.7, 13], "600 K": [0.014, 0.14, 1.4, 12], "900 K": [0.012, 0.12, 1.2, 10]}, "conductivity_over_relaxation_time_by_axis_1e18_per_ohm_m_s": {"a": {"300 K": [0.032, 0.31, 2.7, 16], "600 K": [0.02, 0.2, 1.9, 14], "900 K": [0.016, 0.16, 1.5, 12]}, "b": {"300 K": [0.01, 0.1, 1.0, 10], "600 K": [0.0098, 0.098, 0.98, 8.8], "900 K": [0.0084, 0.084, 0.83, 7.3]}, "c": {"300 K": [0.014, 0.14, 1.4, 14], "600 K": [0.013, 0.13, 1.3, 13], "900 K": [0.012, 0.12, 1.2, 11]}}, "fermi_level_below_the_valence_band_top_eV": {"300 K": [-0.1, -0.04, 0.03, 0.15], "600 K": [-0.28, -0.16, -0.04, 0.13], "900 K": [-0.48, -0.3, -0.12, 0.09]}, "conductivity_mass_in_electron_masses": {"300 K": [1.5, 1.5, 1.7, 2.1], "600 K": [1.9, 2.0, 2.0, 2.4], "900 K": [2.4, 2.4, 2.4, 2.8]}, "seebeck_mass_in_electron_masses": {"300 K": [1.9, 2.0, 2.1, 2.3], "600 K": [2.2, 2.2, 2.3, 2.3], "900 K": [2.2, 2.2, 2.2, 2.1]}, "highest_power_factor_over_relaxation_time_1e10_W_per_m_K2_s": {"300 K": 8.4, "600 K": 18, "900 K": 24}, "doping_at_that_power_factor_per_cm3": {"300 K": 3e+20, "600 K": 6e+20, "900 K": 7e+20}, "seebeck_coefficient_at_that_power_factor_microvolt_per_K": {"300 K": 131, "600 K": 161, "900 K": 179}, "gap_of_these_bands_eV": 3.14}, "ground_state": {"method": "r²SCAN+rVV10", "program": "dft", "energy_above_hull_meV_per_atom": 28, "magnetic_order": "none"}, "notes_on_the_results": {"notes": ["The bands are r²SCAN's, corrected by a fit to HSE06's own levels at 35 k-points. Near the edges the fit misses a point that is left out of it by about 7 meV, on average.", "The bands have a gap of 3.14 eV, against a gap of 2.95 eV in r²SCAN with spin–orbit coupling.", "Within 0.3 eV of their top, the valence bands have maxima at Γ (one valley), at Γ (one valley, 0.05 eV lower), at the zone-boundary point k = (0, 0, 0.5) (one valley, in one spin–orbit branch, 0.16 eV lower), at the zone-boundary point k = (0, 0.5, 0) (one valley, 0.17 eV lower) and further off at other points. Here k is in the reciprocal axes of the conventional cell. Valleys with a barrier of under 15 meV between them count as one. Where the coupling parts the spins, a valley that is named for a point may lie beside it. Where two bands cross, the interpolation can make the crossing look like a valley.", "The sums count the calculated bands' states within 1.2 eV of the band edges, with BoltzTraP2's limit on the Fermi function's argument (fd._FD_XMAX) set to 60. For the second set, our script finds the mean squared velocity at each energy in bins of 0.005 meV, on up to eight randomly shifted k-meshes.", "BoltzTraP2 interpolated the bands from 274 k-points that symmetry leaves distinct, and misses further points near the edges by about 1 meV. The crystal's lattice planes lie up to 8.8 Å apart, so each k-point near a band edge was put on a line of 12 across the zone, at right angles to those planes. As a check, the sums were repeated with lines of half as many, and with a Fourier series that is smoother from one line to the next, each time with other random shifts. That changes the given tables of Seebeck coefficients and conductivities by 2% or less, with a coefficient's size taken as at least 86 μV/K and at most 500.", "The remaining notes are on the crystal's structure and ground state.", "Learned potentials relaxed some other structures of this formula and put them higher, and DFT didn't calculate them, so one may still be lower."]}, "run_times": {"this_property": ["r²SCAN single point, 2 runs (16 atoms): 15 s (24 k-points) and 38 s (96 k-points) on 4 vCPUs (AMD EPYC).", "r²SCAN single point with band energies (16 atoms, 24 k-points, bands at 57 k-points): 16 s on 16 vCPUs (AMD EPYC).", "r²SCAN single point with band energies (16 atoms, 24 k-points, bands at 11 k-points): 25 s on 4 vCPUs (AMD EPYC).", "r²SCAN+SOC single point with band energies, 4 runs (16 atoms, 24 k-points): from 22 s (bands at 5 k-points) to 67 s (bands at 44 k-points) on 16 vCPUs (AMD EPYC), summing to 3.0 min.", "Gaussian-process model of a hybrid's correction to the bands, 3 runs: 1 to 2 s each on 4 vCPUs (AMD EPYC), summing to 4 s.", "HSE06+SOC single point with band energies, 3 runs (16 atoms, 8 k-points, light settings): from 2.1 min (bands at 9 k-points) to 2.6 min (bands at 12 k-points) on 32 vCPUs (AMD EPYC), summing to 6.9 min.", "r²SCAN+SOC single point with band energies, 3 runs (16 atoms, 24 k-points): from 74 s to 3.3 min (both of those: bands at 70 k-points) on 16 vCPUs (Intel Xeon), summing to 6.6 min.", "BoltzTraP2, band interpolation and Boltzmann transport, 3 runs (16 atoms, 30 bands): from 23 s to 29 s (both of those: 274 irreducible k-points) on 4 vCPUs (AMD EPYC), summing to 79 s.", "BoltzTraP2, band interpolation and search for valleys (16 atoms, 30 bands, 71 irreducible k-points): 4 s on 4 vCPUs (AMD EPYC).", "Together these used 6.5 vCPU-hours."]}}